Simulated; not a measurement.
{"formula": "Cs3K(O2)3", "space_group": "R-3c", "property": "orbital make-up of the electronic states", "method": {"name": "r²SCAN, with Löwdin's projections of the states", "program": "our DFT code", "known_error": "In our tests on 61 crystals, our DFT code and VASP agreed within 0.05 eV on a centre and 1 point on a share nine times in ten, but another choice of orbitals often changes a share by 10 to 60% of itself, and typically moves a centre by 0.1 eV, or by 0.3 for an early metal's d and 0.7 for a metal's p."}, "notes": ["Our DFT code projects the states on free atoms' orbitals, made orthogonal by Löwdin's method, and our own script averages over energy, so counts and shares are approximate.", "A shell's centre is the mean energy of the middle 80% of its filled states, over all its element's atoms, and its marks are the means around their 10% and 90% points. Its count includes its share of the bonds, so a formally empty shell has one too.", "What a shell has below the lowest energy that is counted, as in the 2s bands of N, O and F, is left out, so its count can be short.", "Energies are from the Fermi level, and states are counted down to −12 eV, or −17 for Cs 5p and K 3p. A shell may have gaps between its marks, so its centre is a mean and needn't be a level. Weight in a distant band can pull a mark far out, and the centre too.", "Densities of states are of both spins, and are converged to about 5%, except beside narrow peaks and in dips. Those at the Fermi level are averaged over about 0.1 eV, so beside a steep edge they take in its tail.", "The empty d shells of Cs and K aren't projected on, though those of Ca, Sr and Ba are. So the other atoms' figures take in part of that weight, and can read up to about a fifth higher than they would beside one of those three.", "The rest of the states lies in shells that aren't named, such as most elements' outer s, or in no orbital, as between the atoms. Most metals' empty p shells aren't projected on, so their neighbours' counts and shares take in part of that weight.", "These states are calculated without spin–orbit coupling, which would split Cs 5p.", "The remaining notes are on the crystal's structure and ground state.", "r²SCAN can give a metal moments that are too large, or that the real one lacks, and can choose the wrong order."], "caution": "The crystal's structure or ground state is in some doubt; see the notes after the results.", "values": {"filled_shells": {"Cs 5p": {"electrons_per_atom": 5.9, "centre_eV": -8.98, "lower_mark_eV": -9.6, "upper_mark_eV": -7.7}, "K 3p": {"electrons_per_atom": 6.0, "centre_eV": -13.96, "lower_mark_eV": -14.2, "upper_mark_eV": -13.8}, "O 2p": {"electrons_per_atom": 4.4, "centre_eV": -4.13, "lower_mark_eV": -6.9, "upper_mark_eV": -0.6}}, "states_at_the_fermi_level_per_eV_per_atom": 1.04, "mean_states_per_eV_per_atom_in_ranges_from_the_fermi_level": {"−1.5 to 0 eV": 0.51, "−0.3 to 0 eV": 0.34, "0 to 0.3 eV": 0.66, "0 to 1.5 eV": 0.13}, "shares_at_the_fermi_level_percent": {"O 2p": 95, "the rest": 5}, "states_at_the_fermi_level_per_eV_per_atom_of_its_element": {"O 2p": 1.65}}, "structure": {"cell": {"a": 13.056, "c": 8.87}, "sites": [["Cs", "18e", 0.4465, 0, 0.25], ["K", "6b", 0, 0, 0], ["O", "36f", 0.0292, 0.1872, 0.3181]], "relaxed_in": "r²SCAN", "starting_structure": "a calculated one from the Alexandria database"}, "ground_state": {"method": "r²SCAN", "program": "our DFT code", "energy_above_hull_meV_per_atom": 36, "magnetic_order": "ferromagnetic", "kind_of_order_is_decided_in_this_method": false}, "notes_on_the_results": {"notes": ["Within 1.5 eV of the Fermi level the density of states, per eV and atom and averaged over about 0.1 eV, is highest (1.19) at −0.85 eV. It stays above half of that from −1.13 to −0.68 eV. Within 1.5 eV of the Fermi level it is lowest (0.000) at the upper end of that range.", "The remaining notes are on the crystal's structure and ground state.", "The magnetic order is undecided, since the lowest states are too close to rank with confidence.", "The crystal's O₂ or O₃ groups have unpaired electrons, which r²SCAN spreads into a band. The superoxides of K, Rb and Cs are really insulators (Kováčik et al., 2012, arXiv:1206.1423), and this crystal may well be one too."]}, "run_times": {"this_property": ["Our DFT code, r²SCAN single point with density of states (20 atoms, 5×5×5 k-mesh, 10×10×10 k-mesh for the density of states, spin-polarised): 2.3 min on 16 vCPUs (Intel Xeon)."]}}